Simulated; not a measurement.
{"formula": "MgCrPd14", "space_group": "P4/mmm", "property": "plasma frequency and Fermi velocity", "method": {"name": "r²SCAN", "program": "The DFT code and BoltzTraP2 26.3.1", "known_error": "In our tests on 28 metals, its plasma frequencies missed the measured ones by 13% in the median and were mostly too high, most of all in the magnets Fe and FeSn, at 1.7 and 2.6 times the measured."}, "notes": ["BoltzTraP2 interpolated the bands from 10625 irreducible k-points. The sums over the Fermi surface are at 300 K, without spin–orbit coupling. The plasma frequency is Drude's, unscreened. All electrons are taken to have one mean free path λ, which isn't calculated. Correlations that make electrons heavier are left out.", "These are the figures of the magnetic order that is given, and can change much with that order.", "The remaining notes are on the crystal's structure and ground state.", "r²SCAN puts the magnetic metals Cr, Fe and Co too low in energy beside many of their compounds, so one that has been made can seem unstable, most of all where that element is among its competing phases.", "r²SCAN can give a metal moments that are too large, or that the real one lacks, and can choose the wrong order."], "structure": {"cell": {"a": 5.514, "c": 7.846}, "sites": [["Mg", "1a", 0, 0, 0], ["Cr", "1c", 0.5, 0.5, 0], ["Pd", "1b", 0, 0, 0.5], ["Pd", "1d", 0.5, 0.5, 0.5], ["Pd", "2e", 0, 0.5, 0.5], ["Pd", "2f", 0, 0.5, 0], ["Pd", "8r", 0.2514, 0.2514, 0.2466]], "relaxed_in": "r²SCAN", "starting_structure": "a calculated one from the Alexandria database"}, "values": {"plasma_frequency_eV": 4.5, "rms_fermi_velocity_1e5_m_per_s": 2.94, "resistivity_times_mean_free_path_1e-16_ohm_m2": 8.66, "lowest_plasma_frequency_eV": 4.14, "highest_plasma_frequency_eV": 4.66, "resistivity_times_mean_free_path_along_best_axis_1e-16_ohm_m2": 8.25, "resistivity_times_mean_free_path_along_worst_axis_1e-16_ohm_m2": 9.63, "spin_polarisation_of_current_percent": 4}, "ground_state": {"method": "r²SCAN", "program": "dft", "energy_above_hull_meV_per_atom": 11, "magnetic_order": "ferromagnetic"}, "notes_on_the_results": {"notes": ["The plasma frequency is 4.66 eV in the ab plane and 4.14 along c, with a root mean square of 4.50.", "The resistivity times λ is 8.25 × 10⁻¹⁶ Ω m² in the ab plane and 9.63 along c, with a harmonic mean of 8.66.", "The mean plasma frequency is 3.24 eV for the majority spin and 3.12 eV for the minority spin, which add in squares. In these sums the two spins have 0.93 and 0.40 states per eV and atom, with root-mean-square velocities of 2.53 and 3.72 × 10⁵ m/s. With one relaxation time, the current's spin polarisation is 4%, in favour of the majority spin."]}, "run_times": {"this_property": ["r²SCAN single point with band energies, 80 runs (16 atoms, 1,152 k-points, spin-polarised): from 29 s (bands at 40 k-points) to 4.0 min (bands at 259 k-points) on 16 vCPUs, summing to 1.9 h.", "BoltzTraP2, band interpolation and Boltzmann transport, 5 runs (16 atoms, 35 bands): from 16 s (40 irreducible k-points) to 86 s (1,443 irreducible k-points) on 4 vCPUs (AMD EPYC), summing to 2.9 min.", "BoltzTraP2, band interpolation and Boltzmann transport, 2 runs (16 atoms, 35 bands): 2.4 min (3,888 irreducible k-points) and 10 min (10,625 irreducible k-points) on 32 vCPUs (AMD EPYC).", "Together these used 38 vCPU-hours."]}}